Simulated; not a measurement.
{"formula": "Sr2Rh2Zn15", "space_group": "R-3m", "property": "Bader charges", "method": {"name": "r²SCAN, with Bader's analysis of the density", "program": "our DFT code", "known_error": "In our tests on over 100 crystals, our DFT code's and VASP's mean charges of an element differed by 0.01 e in the median, and by about 0.3 e at most, in perchlorates, where our DFT code's match a calculation with all the electrons."}, "notes": ["Sites are numbered by element in the order of the structure's list, and are given only where an element's atoms differ by 0.05 e or more.", "A Bader charge is not an oxidation state: in a salt it's usually smaller, and in an alloy it also counts how the atoms share the space.", "Our own script averages the atoms' charges, and gives any maximum of the density on a bond between two like atoms of a non-metal or metalloid to those atoms.", "Electrons between the atoms, as in an electride, count as an atom's unless the density has a maximum there."], "structure": {"cell": {"a": 9.063, "c": 13.069}, "sites": [["Sr", "6c", 0, 0, 0.3417], ["Rh", "6c", 0, 0, 0.1055], ["Zn", "9d", 0.5, 0, 0.5], ["Zn", "18f", 0.278, 0, 0], ["Zn", "18h", 0.1621, 0.8379, 0.1793]], "relaxed_in": "r²SCAN", "starting_structure": "a calculated one from the Alexandria database"}, "values": {"mean_charges_e": {"Sr": 1.33, "Rh": -0.66, "Zn": -0.09}, "charges_of_unlike_sites_e": {"Zn1": 0.0, "Zn2": -0.09, "Zn3": -0.13}, "mean_basin_volumes_Å3": {"Sr": 18.2, "Rh": 18.7, "Zn": 15.7}}, "ground_state": {"method": "r²SCAN", "program": "our DFT code", "energy_above_hull_meV_per_atom": 59, "magnetic_order": "none"}, "run_times": {"this_property": ["Our DFT code, r²SCAN single point with Bader charges (19 atoms, 400 k-points): 20 s on 16 vCPUs (Intel Xeon)."]}}